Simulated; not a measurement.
{"formula": "Y2Ni3Al9", "space_group": "Cmcm", "property": "relaxed structure and formation energy", "method": {"name": "r²SCAN", "program": "dft", "known_error": "On alloys and other crystals with few anions or none in our tests, it missed measured formation enthalpies by 0.05 eV per atom and volumes by 1.5% on average. Its competing phases and elements may have used any of our builds. Put on one zero, their energies agreed within 0.13 meV per atom in nine of ten, but about one magnetic run in fifty ended in another state."}, "notes": ["A learned potential took the relaxation's first steps, and DFT finished it. No distortion of lower symmetry was looked for, except any that an order of spins or orbitals brings, so the crystal may be unstable against one.", "The hull is built from a list of measured and predicted phases of these elements, in the same method. Most of those were relaxed by a learned potential and then loosely by DFT, which in a few left the potential's cell as it was.", "In our tests the cohesive energies of 22 transition metals missed by 0.4 eV per atom on average, and a compound carries its elements' errors in proportion.", "The states at the Fermi level are averaged over about 0.1 eV.", "A label such as Ni1 counts that element's sites, in the structure's order.", "The formation energy is relative to hcp Y (ferromagnetic in r²SCAN, unlike the real metal; the moments lower that metal by about 40 meV per Y atom), ferromagnetic fcc Ni and fcc Al.", "Our list of phases has no other structure of this formula, so none was compared."], "structure": {"cell": {"a": 12.754, "b": 7.467, "c": 9.229}, "sites": [["Y", "8g", 0.16, 0.1689, 0.25], ["Ni", "4a", 0, 0, 0], ["Ni", "8e", 0.329, 0, 0], ["Al", "4c", 0, 0.8726, 0.25], ["Al", "8f", 0, 0.3322, 0.0429], ["Al", "8g", 0.1061, 0.5546, 0.25], ["Al", "16h", 0.1684, 0.1665, 0.5708]], "relaxed_in": "r²SCAN", "before_relaxation": {"source": "a guess, made by putting other elements into another crystal's structure, and relaxing or resizing it with learned potentials", "space_group": "Cmcm", "cell": {"a": 12.737, "b": 7.448, "c": 9.252}, "sites": [["Y", "8g", 0.1618, 0.1678, 0.25], ["Ni", "4a", 0, 0, 0], ["Ni", "8e", 0.3281, 0, 0], ["Al", "4c", 0, 0.8733, 0.25], ["Al", "8f", 0, 0.3335, 0.0475], ["Al", "8g", 0.1055, 0.5561, 0.25], ["Al", "16h", 0.1676, 0.1671, 0.5724]]}}, "values": {"formation_energy_eV_per_atom": -0.589, "energy_above_hull_meV_per_atom": 13, "cohesive_energy_eV_per_atom": 4.48, "band_gap_eV": 0.0, "states_at_fermi_level_per_eV_per_atom": 0.48, "unenhanced_sommerfeld_coefficient_mJ_per_K2_per_mol_of_atoms": 1.13, "density_g_per_cm3": 4.51, "volume_Å3_per_atom": 15.7, "magnetic_order": "none", "dimensions_of_bonding": 3, "is_polar": false, "nearest_neighbours_Å": {"Ni–Al": 2.48, "Y–Al": 2.96}, "neighbours": {"Y": "11 Al at 2.96 to 3.10 Å and 6 Ni (2 at 3.33, 2 at 3.38 and 2 at 3.40 Å)", "Ni1": "8 Al (2 at 2.50, 2 at 2.51 and 4 at 2.57 Å) and 4 Y at 3.33 Å [icosahedron]", "Ni2": "8 Al (4 at 2.48, 2 at 2.55 and 2 at 2.58 Å)", "Al1": "2 Ni at 2.50 Å, 8 Al (6 at 2.73 and 2 at 3.11 Å) and 2 Y at 3.01 Å [distorted icosahedron]", "Al2": "3 Ni (1 at 2.51 and 2 at 2.55 Å), 8 Al at 2.63 to 3.14 Å and 2 Y at 3.05 Å", "Al3": "2 Ni at 2.48 Å, 8 Al at 2.71 to 3.14 Å and 2 Y at 2.96 and 3.10 Å [distorted icosahedron]", "Al4": "3 Ni (1 at 2.48, 1 at 2.57 and 1 at 2.58 Å), 5 Al at 2.69 to 2.81 Å and 3 Y (1 at 2.96, 1 at 3.00 and 1 at 3.01 Å)"}, "lowest_mixture_of_other_formulas": [{"formula": "YNiAl4", "space_group": "Cmcm", "share_of_atoms": 0.429, "formation_energy_eV_per_atom": -0.582, "structure_is_from": "the Materials Project"}, {"formula": "Ni2Al3", "space_group": "P-3m1", "share_of_atoms": 0.357, "formation_energy_eV_per_atom": -0.64, "structure_is_from": "the Materials Project"}, {"formula": "YAl2", "space_group": "Fd-3m", "share_of_atoms": 0.214, "formation_energy_eV_per_atom": -0.581, "structure_is_from": "the Materials Project"}], "energy_above_that_mixture_meV_per_atom": 13}, "notes_on_the_results": {"notes": ["The relaxed crystal is itself among the listed phases, one built by analogy with a form of Y₂Co₃Al₉.", "No lower state came from starting with parallel or opposed spins."]}, "run_times": {"relaxation_and_ground_state": ["The learned potential PET-OMat, first guess at the structure, which DFT may not use (28 atoms): 7 s on 4 vCPUs (AMD EPYC).", "r²SCAN single point (28 atoms, 3×3×3 k-mesh, spin-polarised): 40 s on 4 vCPUs (AMD EPYC).", "r²SCAN single point, 10 runs: from 8 s (28 atoms, 96 k-points, light settings) to 32 s (56 atoms, 48 k-points, spin-polarised, light settings) on 16 vCPUs, summing to 3.3 min.", "r²SCAN relaxation (28 atoms, 96 k-points, 5 steps): 12 s on 16 vCPUs (AMD EPYC).", "r²SCAN single point with band energies (28 atoms, 135 k-points, bands at 106 k-points): 25 s on 16 vCPUs (AMD EPYC).", "Together these used 66 vCPU-minutes."]}}